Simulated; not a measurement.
{"formula": "Y2Cu2O2TeSe", "space_group": "P4mm", "property": "band gap", "method": {"name": "HSE06, without phonons or spin–orbit coupling, but for the values that name the coupling", "program": "dft", "known_error": "In our tests on 80 compounds of Cu or Ag, HSE06 missed the measured gap by 0.35 eV on average, and was usually too narrow."}, "notes": ["The change that spin–orbit coupling makes to the gap is from HSE06 made self-consistent with it.", "Coordinates of k are in the reciprocal axes of the conventional cell."], "values": {"band_gap_eV": 2.04, "gap_type": "direct", "valence_top_at": "Γ", "conduction_bottom_at": "Γ", "least_direct_gap_eV": 2.04, "band_gap_with_spin_orbit_eV": 1.86, "least_direct_gap_with_spin_orbit_eV": 1.86}, "structure": {"cell": {"a": 3.929, "c": 9.057}, "sites": [["Y", "1a", 0, 0, 0], ["Y", "1b", 0.5, 0.5, 0.241], ["Cu", "2c", 0.5, 0, 0.6492], ["O", "2c", 0.5, 0, 0.1207], ["Te", "1a", 0, 0, 0.4505], ["Se", "1b", 0.5, 0.5, 0.8176]], "relaxed_in": "r²SCAN", "starting_structure": "a calculated one from the Open Quantum Materials Database"}, "ground_state": {"method": "r²SCAN", "program": "dft", "energy_above_hull_meV_per_atom": 67, "band_gap_eV": 1.57, "band_gap_with_spin_orbit_eV": 1.43, "magnetic_order": "none"}, "notes_on_the_results": {"notes": ["The valence bands are as high at a point near k = (0.25, 0, 0), to within 0.01 eV."]}, "run_times": {"this_property": ["HSE06 single point with band energies, 2 runs (8 atoms, bands at 1 k-point): 16 s (36 k-points) and 21 s (64 k-points) on 16 vCPUs (AMD EPYC).", "HSE06+SOC single point with band energies (8 atoms, 36 k-points, bands at 1 k-point): 95 s on 16 vCPUs (AMD EPYC).", "Together these used 35 vCPU-minutes."]}}